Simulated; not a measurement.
{"formula": "Cs5Sr", "space_group": "Cmmm", "property": "vacancy", "of": {"defect": "Sr vacancy", "charge": 0}, "method": {"name": "r²SCAN supercell, relaxed in a fixed cell", "program": "dft", "known_error": "In 25 pure metals the vacancy's energy was 0.3 eV from the measured one on average and up to 1.1 eV off; no alloy or metallic compound was checked, and of magnetic compounds only two oxides, whose O vacancies were 0.3 and 0.9 eV too high."}, "notes": ["It is in a ferromagnetic supercell of 48 atoms that repeats every 15.0 Å."], "caution": "The crystal's structure or ground state is in some doubt; see the notes after the results.", "structure": {"cell": {"a": 7.489, "b": 22.998, "c": 7.328}, "sites": [["Cs", "2a", 0, 0, 0], ["Cs", "4i", 0, 0.3424, 0], ["Cs", "4j", 0, 0.155, 0.5], ["Sr", "2c", 0.5, 0, 0.5]], "relaxed_in": "r²SCAN", "starting_structure": "a calculated one from the Alexandria database"}, "values": {"formation_energy_with_its_atom_put_in_its_element_eV": -0.27, "the_same_with_no_atom_moved_eV": -0.19, "element_as": "fcc Sr (space group Fm-3m, ferromagnetic in r²SCAN, unlike the real metal; the moments lower that metal by about 8 meV per Sr atom)", "change_of_net_moment_muB": null}, "ground_state": {"method": "r²SCAN", "program": "dft", "energy_above_hull_meV_per_atom": null, "magnetic_order": "ferromagnetic", "kind_of_order_is_decided_in_this_method": false}, "notes_on_the_results": {"notes": ["Since its energy is below zero, the perfect crystal would give up some Sr to the element. The energy with no atom moved is rough, since it adds the gain by relaxing as found on the relaxation's coarser k-points.", "Relaxing moves the nearest atoms: 12 Cs by 0.08 to 0.20 Å outwards.", "The defect is counted from a perfect supercell that has only 1.4 μB at these runs' smearing and k-points, against 1.8 at the crystal's own, so its moment is unsure.", "Relaxed again without the vacancy, the supercell stays 0.08 eV above the undistorted crystal, so the vacancy is set against the undistorted one, with only 0.05 eV taken off for that. A learned potential (PET-OMat) gave DFT its first guess, and found no other low minimum by pushing the atoms around this vacancy.", "The remaining notes are on the crystal's structure and ground state.", "The crystal's relaxation moved far from the starting structure.", "DFT often gives a metal weak moments that the real one lacks, so this one's may not be real."]}, "run_times": {"this_property": ["The learned potential PET-OMat, relaxations of a supercell with a vacancy (47 atoms, 1 defect position): 28 s on 16 vCPUs (AMD EPYC).", "r²SCAN relaxation in a fixed cell, 2 runs (4 k-points, spin-polarised, 4 steps): 2.2 min (48 atoms) and 2.2 min (47 atoms) on 16 vCPUs (AMD EPYC).", "r²SCAN single point, 4 runs (spin-polarised): from 39 s (6 atoms, 360 k-points) to 20 min (48 atoms, 45 k-points) on 16 vCPUs, summing to 33 min.", "r²SCAN single point (6 atoms, 32 k-points, spin-polarised): 40 s on 4 vCPUs (Intel Xeon).", "Together these used 10 vCPU-hours.", "Its runs, timed or not, include those on the perfect crystal, but not any shared ones behind its element's energy."]}}